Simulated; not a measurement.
{"fragment": "SiHI", "formula": "SiHI", "face": "δ-Ni₂Si(100)", "about": "Part of a network of reactions for the thermal atomic layer deposition of Ni2Si on itself. The slab was cut from the crystal at rev-vdW-DF2's lattice (a = 5.016, b = 3.715, c = 7.040 Å), and is 6.9 Å thick, with its lowest 44% of atoms held and Ni outermost. In rev-vdW-DF2 it had the lowest surface energy, by only 1 to 3%, of 57 endings of 9 low-index faces that aren't polar, each in its smallest cell, at chemical potentials midway between those of the film's equilibria with its two neighbouring solids. In rev-vdW-DF2's tests of this slab with Cl, CO and an adatom, a finer k-mesh than the energies' moved an energy of adsorption by up to 0.007 eV (0.5%), a wider cell (where the site was the same) by 0.009 eV (0.7%), and more held layers by 0.07 eV (5.0%), where the percentages are of those energies' mean size. The film is taken to be this form of the crystal, though it may grow in another, or be amorphous.", "method": "Plane-wave PAW DFT. rev-vdW-DF2 made the structures and vibrations, from starts that learned potentials proposed, and r²SCAN+rVV10, optB88-vdW and RPBE are single points on those structures. optB88-vdW is close kin to rev-vdW-DF2, so their agreement shows little, and RPBE has no dispersion, so it binds large fragments too weakly. A star marks what is adsorbed. Each fragment is alone in its cell on a clean face, where a film that grows is crowded and rough. Energies are electronic, with no zero-point energy unless they say so. The slab is Ni48Si24, with its lowest 32 atoms held, in a cell of 1.05 nm² by 22.5 Å, with a dipole correction. Its k-mesh is 2×2 shifted for structures and 3×3 for energies, which are extrapolated from a Gaussian smearing of 0.2 eV. Each energy had a search for lower electronic states. rev-vdW-DF2's also tested for a magnet, and the other methods have spin only where it found one. Free molecules and solids were relaxed in rev-vdW-DF2 too, in cells and meshes of their own, and each method has one cutoff for them and the slab. Atoms count as bonded within 1.22 times the sum of their covalent radii plus 0.1 Å, and hollows of different stacking aren't told apart. Wavenumbers are with the slab held still, so by the reduced mass the stretch of a bond to one of its atoms is too low, by up to about half where that atom is much the lighter.", "search": "The learned potential PET-MAD relaxed 40 starts, which were made by docking it at random sites. It then tried 16 changes to the lowest. Another learned potential relaxed 96 more starts. DFT relaxed 5 of the proposed structures.", "known_errors": ["Against 9 binding energies of H, O and small molecules on Ru, Rh and Ir, derived from measurements, the mean absolute error was 0.33 eV (29% of the mean size) in rev-vdW-DF2, 0.49 (43%) in r²SCAN+rVV10, 0.33 (29%) in optB88-vdW and 0.29 (25%) in RPBE. In rev-vdW-DF2, all of them were too strong. RPBE's error is mostly that of NH₃ and two alkanes, which it binds too weakly or not at all. In rev-vdW-DF2, 7 differences between them of over 0.2 eV (0.61 on average) were 25% off, and 100% had the right sign. So rev-vdW-DF2 missed our pass mark (0.2 eV and 25%, with differences under 50% off and 85% right in sign). Trends between faces are barely tested. No measured case had a halogen, a precursor or a large ligand, or was on Mo or a compound.", "A random 75 early fragments were searched again, about three times as hard and from another seed. In rev-vdW-DF2 that found a state over 0.1 eV lower (3% of a mean formation energy) in 6 of them, by at most 0.8 eV. The larger ones among them had had about 50 to 65 starts on PET-MAD, where later ones have 112."], "first_starts_that_became_something_else_on_PET-MAD": {"SiH* + I*": 5}, "formation_energy_eV": {"reaction": "SiH4(g) + HI(g) → SiHI* + 2 H2(g)", "rev-vdW-DF2": -2.52, "r²SCAN+rVV10": -2.73, "optB88-vdW": -2.35, "RPBE": -1.7, "range": "1.03 eV, 44% of their mean size (0.38 eV without RPBE)", "signs": "agree"}, "in_rev-vdW-DF2": {"bonded": "Si to 3 Ni and 1 Si; I to 2 Ni", "bonds_to_the_slab_Å": {"Si1–Ni(s)": [2.19, 2.26, 2.5], "Si1–Si(s)": [2.89], "I3–Ni(s)": [2.56, 2.65]}, "own_bonds_Å": {"Si1–H2": 1.5, "Si1–I3": 2.9}, "bader_charge_e": 0.26, "bader_charges_e": {"Si1": 1.08, "H2": -0.61, "I3": -0.21}, "work_function_eV": {"clean": 4.95, "with_it": 4.87}, "d_band_centre_of_the_bonded_atoms_when_clean_eV": -1.55, "largest_move_of_a_slab_atom_Å": 0.37, "wavenumbers_cm-1": "43 56 97 127 268 303 458 586 2065", "poses_and_their_eV_above_it_on_the_structures_mesh": [["Si to 3 Ni and 1 Si; I to 2 Ni", 0.0], ["Si to 3 Ni and 1 Si; H to 1 Ni; I to 1 Ni and 1 Si", 0.25], ["Si to 2 Ni and 1 Si; H to 1 Ni; I to 1 Ni", 0.28], ["Si to 3 Ni and 1 Si; H to 1 Ni", 0.3]], "structure_Å": "Si1 0.00 0.00 1.13; H2 -0.54 -0.78 2.30; I3 2.71 0.42 2.10; Ni(s) -0.18 -0.30 -1.34; Si(s) 1.37 1.41 -0.98; Ni(s) 1.80 -0.87 0.08; Ni(s) -0.83 1.68 -0.01; Ni(s) 3.54 1.01 -0.35"}, "run_times": ["a search for a fragment's poses with the learned potential PET-MAD (75 atoms): 141 s on 16 vCPUs (AMD EPYC).", "relaxations with a learned potential, and not DFT (75 atoms): 10 s on one shared H100.", "rev-vdW-DF2 relaxation of a slab, 6 runs (72 to 75 atoms): 23 to 173 s each on 16 vCPUs (AMD EPYC, Intel Xeon).", "rev-vdW-DF2 single point on a slab, with a search for lower electronic states, 3 runs (72 to 75 atoms): 21 to 259 s each on 16 vCPUs (AMD EPYC).", "r²SCAN+rVV10 single point on a slab, with a search for lower electronic states, 2 runs (72 to 75 atoms): 89 to 207 s each on 16 vCPUs (AMD EPYC, Intel Xeon).", "optB88-vdW single point on a slab, with a search for lower electronic states, 2 runs (72 to 75 atoms): 32 to 96 s each on 16 vCPUs (AMD EPYC, Intel Xeon).", "RPBE single point on a slab, with a search for lower electronic states, 2 runs (72 to 75 atoms): 26 to 46 s each on 16 vCPUs (AMD EPYC, Intel Xeon).", "rev-vdW-DF2 force constants of an adsorbate by finite differences in the DFT code (75 atoms): 298 s on 16 vCPUs (Intel Xeon)."]}